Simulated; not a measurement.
{"title": "A matched pair for the selective deposition of Ru: Ru(tmm)(CO)₃, with BuSH as the inhibitor, on NiSi(010) and on SiO₂", "precursor": "Ru(tmm)(CO)₃ [tricarbonyl(trimethylenemethane)ruthenium]", "inhibitor": "BuSH [butanethiol]", "series": ["Selective deposition: Ru(tmm)(CO)₃ [tricarbonyl(trimethylenemethane)ruthenium], after BuSH [butanethiol], on two surfaces. The first is each member in turn, and the second is amorphous SiO₂ with 4.1 OH per nm²"], "method": "Plane-wave PAW DFT, on periodic slabs. Learned potentials quenched any glass and proposed the poses and paths, and r²SCAN+rVV10 refined the lowest, so it gives the structures, bond lengths and charges. The other functionals' energies are single points on those structures, with hybrids only where the slab has a gap. A lower pose or path may exist, and only a few sorts of first reaction were searched. On a layer those were up to three sorts at what is left of the surface, and one attack on the inhibitor.", "known_errors": "Such calculations failed our test of whether they predict a measured selectivity. A kinetic rule, which we fixed beforehand, turned their energies into a call of growth on one surface, on the other, or with no selectivity. It was right for 22 of 50 published cases (44%), where always saying “no selectivity” is right for 25. Of the 25 selective cases it got 6 and had 3 backwards, and it called 9 of the other 25 selective. Where all the functionals agreed it was right for 19 of 38. On 24 further cases it got 11, as does that same guess. This tests the slabs, the energies and that rule together, and says nothing of any one energy's accuracy. The simpler comparisons of rates that are given here weren't tested themselves, and neither they nor the methods' agreement should be read as a forecast of whether or where a film grows. Each surface is one small, ideal patch, which is taken to stay as it is. A rate is that of the most reactive site that was found, however scarce, so a face with few such sites can seem as reactive as one with many. Steps, grain boundaries, dirt, later reactions, the precursor's decomposition in the gas and the growth of nuclei are left out, so a ratio of first steps' rates isn't a film's selectivity. This method's transition states missed our check against measurements: r²SCAN+rVV10 put 18 of 19, mostly of small molecules on silicon and metals, lower against the gas than experiments do, and was off by 0.38 eV on average (76% of their mean size, or 3.7 decades in a rate at 250 °C), and rev-vdW-DF2 by 0.30 eV (59%). A second check judged r²SCAN+rVV10's mean errors by pass marks that we fixed beforehand. Its measurements are mostly of small molecules, and its desorptions mostly of weakly bound ones, near 200 K. The 55 free-energy barriers to desorption from metals were 22% off, mostly too high, which passes, but is no better than guessing one value for all (rev-vdW-DF2 was 30% off, mostly too low, and misses). Without Au and Ag r²SCAN+rVV10's error is 32%, which would miss. The 31 on bare oxides and graphite were 18% off, which passes (rev-vdW-DF2 was 29% off, and misses). The 20 prefactors of desorption were 1.5 decades off, mostly too high, which only just passes, but is no better than guessing one value for all. The 16 free-energy barriers to a first reaction on metals were 26% off, mostly too low, which misses (rev-vdW-DF2 was 26% off, mostly too low, and misses). The 14 free-energy barriers to a layer's decomposition on metals were 51% off, mostly too high, which misses, and is no better than guessing one value for all (rev-vdW-DF2 was 50% off, and misses). The worst was four times too high, in a perfect layer that left its fragments no free site, and 3 more layers gave no value. The 10 chances that a precursor reacts at a collision were 4.2 decades off, too high in 8, which misses, and is no better than guessing one value for all (rev-vdW-DF2 was 4.0 decades off, too high in 8, and misses). About half of those references are our estimates from the dose that saturates a face, whereas the calculation is for its best site. The 12 chances that H₂ or CH₄ reacts at a collision with a metal were 1.6 decades off, too high in 12, which passes (rev-vdW-DF2 was 1.0 decades off, too high in 10, and passes). The 43 full layers' densities were 27% off, which misses. On metals the outcome was right for 42 of 43 molecules that react on heating, and 18 of 27 that leave whole, which misses. Another 5 of its slowest cases hadn't ended. No rate was checked for a precursor of Mo, Ru or Hf, on a native oxide, or for any precursor on a layer. The NiSi(010) slab isn't in its lowest form. The values here count from the slab as it was prepared, unless they say otherwise. We didn't test whether a state has taken a lower form. The SiO₂ slab isn't in its lowest form. The values here count from the slab as it was prepared, unless they say otherwise.", "definitions": "Energies are electronic ones, in eV, with no zero-point term. A binding energy, a top and a reaction energy count from the surface and the molecule apart, and are negative where they lie lower. A reaction's top is its highest saddle, or what stands in for one, and its products may lie higher still. Its barrier is that top above the whole molecule's bound state, as it's given. No barrier was searched between that state and the gas or a path's start, so the desorption barrier is taken as the binding's size. A reaction's values are those of the site where its path was followed, and its product may lie lower at another. A table of the fastest reaction's rates takes each method's own fastest at each temperature. But on a layer each reaction's way in from the gas was followed too, and gives the top where it's the harder step. A layer's loss counts from the intact layer, with any co-reactant apart. It's that of one of the better-held molecules, so a weaker one may go sooner, and the last ones later. A method that has no value for it is given r²SCAN+rVV10's in the fates. Those and the uptakes are a freshly dosed layer's, before any co-reactant. A star marks what is bound to the surface, and ·H a molecule or ligand that has taken up a hydrogen.", "rates": {"about": "Rates are by transition-state theory, from each named method's energies on r²SCAN+rVV10's structures, with a value for each temperature. The spread is the range of the methods' logarithms. rev-vdW-DF2 and optB88-vdW are close kin, so their agreement shows little. Gases are ideal, with their translation, rigid rotation, symmetry number and spin. Calculated vibrations are r²SCAN+rVV10's harmonic ones, of the whole molecule and of the surface's light atoms that it engages. A small imaginary one counts as real, and any under 50 cm⁻¹ is raised to that. Estimated vibrations come from a rule of ours, which turns a gas's rigid motions into soft vibrations and is fitted to calculated ones, so their prefactors are only typical ones. On 919 calculated states, most of them outside that fit, it misses the free energy's thermal part by 12% on average (about 13-fold in a rate at 280 °C), and by far more with bulky ligands, so it's shifted to match a like calculated state where there is one. For a bulky precursor that is bonded or reacting on an insulator's layer, that shift instead comes from fits of ours to how tightly its structure is held, made on about 4,000 calculated states. With each face left out in turn, they miss those states' thermal part by 5% on average (about threefold in a rate at 250 °C). They're less sure in the most crowded states, and at a top that is no saddle. On a conductor's layer the same fits are used, and are less sure, since they were made on insulators. They're corrected there by half of their mean miss on the clean face, for that precursor or else for others. Every site is taken to cover 0.2 nm², to match the calculated one, to ignore its neighbours and to trap each molecule that strikes it while it's empty. Desorption follows from that by detailed balance. “At once” marks a constant over kT/h, about 10¹³ s⁻¹, where this theory fails and no spread is given. A reaction's rate is how fast an unreacted site is converted for good, if that were its only reaction. A product can fall back until its by-product leaves, or until a further step uses it up, which is assumed to take a second. Only the time that a site spends unreacted is counted, so a rate can exceed that step's. A layer's group that leaves as a molecule counts as lost only once it's in the gas. An H atom that splits off an arriving molecule on a metal is assumed not to return. The rate includes the wait for a molecule, so it can't exceed the collisions, and methods that all reach that limit may still differ on the barrier. Tunnelling, other conformers and a weakly bound molecule's free gliding are left out, so the spread isn't the whole error. These are single steps on an ideal face, and not rates of growth.", "celsius": [150, 250, 350], "pressures_Pa": {"inhibitor": 100}}, "surfaces": {"NiSi(010)": {"is": "bare NiSi(010), in the setting Pnma, whose b is the shortest axis", "note": "This five-layer slab takes a (1×2) distortion of up to 0.5 Å, which is calculated and not a measured one, and an adsorbate can change it.", "work_function_eV": {"r²SCAN+rVV10": 4.78}}, "SiO₂": {"is": "amorphous SiO₂ with 4.1 OH per nm²", "note": "This is one patch of 1.5 nm² of one glass, whose sites differ from each other and from other patches'. It has strained small rings, and hollows about 5 Å deep.", "its_form_here": "These are the values of another form of the surface, 0.02 eV below the prepared one in r²SCAN+rVV10, to which it relaxed once a molecule was taken off.", "slab's_band_edges_from_the_vacuum_eV": {"r²SCAN+rVV10": {"highest_filled": -7.92, "lowest_empty": -1.73}, "HSE06-D3(BJ)": {"highest_filled": -8.86, "lowest_empty": -1.55}}}}, "precursor_on_the_clean_surfaces": {"NiSi(010)": {"doubts": ["Some of these results are doubtful; see the notes after them."], "whole_molecule": {"held_by": "1 bond between its O and the face's Si, 1 bond between its C and the face's Ni, 2 bonds between its C and the face's Si and 1 bond between its Ru and the face's Si", "shortest_distances_Å": {"its O to the face's Si": 1.73, "its C to the face's Ni": 1.9, "its C to the face's Si": 1.99}, "its_most_stretched_bond": "Ru–C, by 24%", "bader_charge_of_the_bound_molecule_e": -1.85, "binding_energy_eV": {"r²SCAN+rVV10": -1.98, "rev-vdW-DF2": -1.56, "optB88-vdW": -1.59, "spread": "0.42 eV (21%)"}, "vibrations": "calculated", "desorption": {"log10_prefactor_per_second_at_250_C": 19.5, "log10_rate_constant_per_second": {"r²SCAN+rVV10": [-3.7, 0.7, 3.7], "rev-vdW-DF2": [1.4, 4.9, 7.2], "optB88-vdW": [1.0, 4.6, 7.0], "spread": [5.1, 4.2]}}}, "fastest_reaction_by_r²SCAN+rVV10_at_250_C": {"equation": "Ru(tmm)(CO)₃ → Ru(tmm)(CO)₂* + CO*, with further changes of bonds", "doubts": ["Some of these results are doubtful; see the notes after them."], "sort": "scission of its Ru–CO bond", "lengths_at_its_top_Å": {"Ru–C, parting": 2.03}, "bader_charge_of_the_gas's_atoms_at_its_end_e": -3.26, "reaction_energy_eV": {"r²SCAN+rVV10": -2.29, "rev-vdW-DF2": -1.78, "optB88-vdW": -1.77, "spread": "0.52 eV (23%)"}, "vibrations": "calculated", "log10_prefactor_per_second_at_250_C": 12.9, "notes_on_the_results": {"doubts": ["By r²SCAN+rVV10 at 250 °C its product mostly falls back, so its rate rests on the assumed further step, and would be higher if that is quicker, as when its parts move apart on the metal or one of them desorbs.", "Bonds other than its own changed too, and the energies include that."]}}, "notes_on_the_results": {"doubts": ["The bound molecule has a bond far longer than in the gas (Ru–C, by 24%), so it's only loosely called whole.", "The lowest pose, at -2.51 eV in r²SCAN+rVV10, has one of the molecule's own bonds open. It isn't taken as the bound molecule, as a reaction's path opens such a bond on its way. That can be easy, and a molecule that settles in that pose is held more firmly, and may face higher barriers, than is given."]}}, "SiO₂": {"cell": "1.45 nm², 101 atoms before the gas, 1×1 k-points and 540 eV", "whole_molecule": {"held_by": "1 hydrogen bond between its O and the face's H", "shortest_distances_Å": {"its O to the face's H": 2.04}, "bader_charge_of_the_bound_molecule_e": 0.04, "binding_energy_eV": {"r²SCAN+rVV10": -0.86, "rev-vdW-DF2": -0.73, "optB88-vdW": -1.06, "HSE06-D3(BJ)": -0.93, "ωB97M-V": -0.89, "spread": "0.33 eV (38%)"}, "vibrations": "calculated", "desorption": {"log10_prefactor_per_second_at_250_C": 17.6, "log10_rate_constant_per_second": {"r²SCAN+rVV10": [8.8, 10.5, 11.6], "rev-vdW-DF2": [10.3, 11.7, 12.7], "optB88-vdW": [6.3, 8.5, 9.9], "HSE06-D3(BJ)": [7.9, 9.8, 11.0], "ωB97M-V": [8.4, 10.2, 11.4], "spread": [4.0, 3.2, 2.8]}}}, "fastest_reaction_by_r²SCAN+rVV10_at_250_C": {"equation": "O–H* + Ru(tmm)(CO)₃ → O–Ru(CO)₃(tmm·H)*", "doubts": ["Some of these results are doubtful; see the notes after them."], "sort": "addition of the face's O–H to its tmm ligand and its Ru", "lengths_at_its_top_Å": {"O–H, parting": 1.51, "H–C, forming": 1.3, "Ru–O, forming": 3.41}, "bader_charge_of_the_gas's_atoms_at_its_end_e": 0.73, "reaction_energy_eV": {"r²SCAN+rVV10": -1.23, "rev-vdW-DF2": -1.05, "optB88-vdW": -1.39, "HSE06-D3(BJ)": -1.19, "ωB97M-V": -1.33, "spread": "0.34 eV (28%)"}, "vibrations": "calculated", "log10_prefactor_per_second_at_250_C": 12.0, "notes_on_the_results": {"doubts": ["By r²SCAN+rVV10 at 250 °C its product mostly falls back, so its rate rests on the assumed further step, and would be higher if that is quicker.", "Its reaction energy is that of a lower form of the product, to which no way was calculated."]}}, "other_reactions": [{"equation": "Ru(tmm)(CO)₃ → Ru(tmm)(CO)₂* + CO", "doubts": ["Some of these results are doubtful; see the notes after them."], "r²SCAN+rVV10": {"reaction_energy_with_the_by_product_in_the_gas_eV": 0.93}, "notes_on_the_results": {"doubts": ["Its saddle is very loose, or another motion's."]}}]}}, "inhibitor_on_the_clean_surfaces": {"NiSi(010)": {"whole_molecule": {"held_by": "1 bond between its S and the face's Ni", "shortest_distances_Å": {"its S to the face's Ni": 2.25}, "bader_charge_of_the_bound_molecule_e": 0.06, "binding_energy_eV": {"r²SCAN+rVV10": -1.36, "rev-vdW-DF2": -1.17, "optB88-vdW": -1.2, "spread": "0.19 eV (14%)"}, "vibrations": "calculated", "desorption": {"log10_prefactor_per_second_at_250_C": 17.5, "log10_rate_constant_per_second": {"r²SCAN+rVV10": [2.4, 5.3, 7.3], "rev-vdW-DF2": [4.6, 7.1, 8.8], "optB88-vdW": [4.2, 6.8, 8.5], "spread": [1.8, 1.5]}}}, "fastest_reaction_by_r²SCAN+rVV10_at_250_C": {"equation": "BuSH → SBu* + H*, by S–H scission", "sort": "scission of its S–H bond", "lengths_at_its_top_Å": {"S–H, parting": 1.48}, "bader_charge_of_the_gas's_atoms_at_its_end_e": -1.35, "vibrations": "calculated", "log10_prefactor_per_second_at_250_C": 12.7}, "other_reactions": [{"equation": "BuSH → C₄H₉S* + H*, by C–H scission", "doubts": ["Some of these results are doubtful; see the notes after them."], "notes_on_the_results": {"doubts": ["Its reaction energy is that of a lower form of the product, to which no way was calculated."]}}]}, "SiO₂": {"cell": "1.45 nm², 101 atoms before the gas, 1×1 k-points and 540 eV", "whole_molecule": {"held_by": "2 hydrogen bonds between its S and the face's H", "shortest_distances_Å": {"its S to the face's H": 2.17}, "bader_charge_of_the_bound_molecule_e": 0.09, "binding_energy_eV": {"r²SCAN+rVV10": -0.94, "rev-vdW-DF2": -0.9, "optB88-vdW": -1.14, "HSE06-D3(BJ)": -1.03, "ωB97M-V": -0.94, "spread": "0.24 eV (26%)"}, "vibrations": "calculated", "desorption": {"log10_prefactor_per_second_at_250_C": 17.4, "log10_rate_constant_per_second": {"r²SCAN+rVV10": [7.6, 9.5, 10.8], "rev-vdW-DF2": [8.1, 9.9, 11.1], "optB88-vdW": [5.2, 7.5, 9.1], "HSE06-D3(BJ)": [6.5, 8.6], "ωB97M-V": [7.6, 9.5, 10.8]}}}, "fastest_reaction_by_r²SCAN+rVV10_at_250_C": {"equation": "OH* + BuSH → SBu* + H₂O", "sort": "condensation of its S–H with the face's O–H group", "lengths_at_its_top_Å": {"S–H, parting": 1.68, "Si–O, parting": 1.74, "H–O, forming": 1.16, "Si–S, forming": 2.47}, "desorption_barrier_of_the_by_product_eV": {"r²SCAN+rVV10": 0.2, "rev-vdW-DF2": 0.06, "optB88-vdW": 0.13, "HSE06-D3(BJ)": 0.06, "ωB97M-V": 0.17, "spread": "0.14 eV (70%)"}, "vibrations": "calculated", "log10_prefactor_per_second_at_250_C": 11.9}, "other_reactions": [{"equation": "BuSH → SBu* + H*, by S–H scission, opening one of the face's Si–O bonds", "notes_on_the_results": {"doubts": ["At 250 °C its product mostly falls back.", "A path with a saddle 0.12 eV lower was passed over, for its poorer product or its other stages."]}}]}}, "inhibitor_layers": {"NiSi(010)": {"form": "a layer of C₄H₉S and H from BuSH, held by S–Si bonds (BuSH → C₄H₉S* + H*)", "molecules_in_the_cell": 5, "molecules_per_nm2": 4.4, "height_Å": 7.1, "bonds_to_the_face": {"S–Ni": {"for_each_molecule": 1.6, "mean_Å": 2.27}, "S–Si": {"for_each_molecule": 0.6, "mean_Å": 2.32}}, "share_of_the_face_hidden_from_above": 0.97, "widest_opening_from_above_Å": 0.8, "widest_opening_with_one_missing_Å": 1.0, "energy_of_adding_the_first_eV": {"r²SCAN+rVV10": -2.58, "rev-vdW-DF2": -2.29, "optB88-vdW": -2.4, "spread": "0.29 eV (11%)"}, "loss_by_heat": {"equation": "C₄H₉S* → C₄H₉* + S*", "doubts": ["Some of these results are doubtful; see the notes after them."], "reaction_energy_eV": {"r²SCAN+rVV10": 0.13, "rev-vdW-DF2": 0.08, "optB88-vdW": 0.03, "spread": "0.10 eV (77%)"}, "vibrations": "calculated and estimated", "log10_rate_of_crossing_its_top_per_molecule_per_second": {"r²SCAN+rVV10": [7.8, 8.9, 9.7], "rev-vdW-DF2": [7.8, 8.9], "optB88-vdW": [8.6, 9.5, 10.2]}, "notes_on_the_results": {"doubts": ["By r²SCAN+rVV10 at 250 °C its product mostly falls back, so its rate of crossing is an upper limit on its decomposing by this path.", "Another proposed path, which might be lower, came to nothing in DFT.", "In C₄H₉S* → C₄H₉* + S* nothing was followed to the gas. Its products were reached by no joined path, and may still lie far above their lowest places. So the molecule may decompose nearly as fast as it crosses that top.", "Its reaction energy is that of a lower form of the product, to which no way was calculated.", "The layer is crowded, in that its weakest molecule gains 1.0 eV less than a lone one in r²SCAN+rVV10. Any one molecule's loss can relieve that, so a fast loss may only thin the layer."]}}}, "SiO₂": {"form": "a layer of C₄H₉S from BuSH, held by S–Si bonds, in place of some of the face's OH (BuSH + OH* → C₄H₉S* + H₂O)", "molecules_in_the_cell": 5, "molecules_per_nm2": 3.4, "bonds_to_the_face": {"S–Si": {"for_each_molecule": 1.0, "mean_Å": 2.11}}, "share_of_the_face_hidden_from_above": 0.94, "widest_opening_from_above_Å": 1.6, "widest_opening_with_one_missing_Å": 2.4, "face's_protons_left_in_the_cell": {"O–H": 1}, "energy_of_adding_the_first_eV": {"r²SCAN+rVV10": 0.24, "rev-vdW-DF2": 0.19, "optB88-vdW": 0.06, "HSE06-D3(BJ)": 0.06, "ωB97M-V": 0.2, "spread": "0.18 eV (75%)"}, "notes_on_the_results": {"doubts": ["By r²SCAN+rVV10 this form wouldn't be taken up in 100 s at 100 Pa and then stay for a second, between 100 and 300 °C, so the layer may not form.", "At 200 °C, with the inhibitor at 100 Pa and what it gives off at 0.1 Pa, this layer's free energy is about 1.7 eV a cell above that of the clean face, by r²SCAN+rVV10 and a lone molecule's thermal terms. So it would fill only with more of the inhibitor, or less of that gas."]}}}, "precursor_on_a_full_layer": {"SiO₂": "It wasn't calculated, since this layer isn't shown to stay at any of these temperatures, by any of the methods."}, "precursor_on_a_layer_with_one_molecule_missing": {"NiSi(010)": {"note": "These take the layer as given, though r²SCAN+rVV10 doesn't show it to stay at 150 or 250 or 350 °C.", "doubts": ["Some of these results are doubtful; see the notes after them."], "whole_molecule": {"held_by": "no bond or hydrogen bond, going by distances", "shortest_distances_Å": {"its O to an inhibitor's H": 2.55}, "bader_charge_of_the_bound_molecule_e": -0.02, "binding_energy_eV": {"r²SCAN+rVV10": -0.32, "rev-vdW-DF2": -0.2, "optB88-vdW": -0.37, "spread": "0.17 eV (53%)"}, "vibrations": "estimated", "desorption": {"log10_rate_constant_per_second": {"r²SCAN+rVV10": ["at once", "at once", "at once"], "rev-vdW-DF2": ["at once", "at once", "at once"], "optB88-vdW": ["at once", "at once", "at once"]}}}, "fastest_reaction_by_r²SCAN+rVV10_at_250_C": {"equation": "Ru(tmm)(CO)₃ → Ru(tmm)(CO)₂* + CO*", "doubts": ["Some of these results are doubtful; see the notes after them."], "sort": "scission of its Ru–CO bond", "lengths_at_its_top_Å": {"Ru–C, parting": 2.7}, "reaction_energy_eV": {"r²SCAN+rVV10": 0.4, "rev-vdW-DF2": 0.71, "optB88-vdW": 0.54, "spread": "0.31 eV (77%)"}, "vibrations": "estimated", "log10_prefactor_per_second_at_250_C": 11.2, "notes_on_the_results": {"doubts": ["The search met a form of the layer that lies 0.19 eV below the one that it was given, and its energies count from that.", "Other bonds changed too, or an inhibitor was pushed up, and the energies include that."]}}, "notes_on_the_results": {"doubts": ["The search met a form of the layer that lies 0.19 eV below the one that it was given, and its energies count from that.", "Other bonds changed too, or an inhibitor was pushed up, and the energies include that."]}}, "SiO₂": "It wasn't calculated, since this layer isn't shown to stay at any of these temperatures, by any of the methods."}, "comparison": {"about": "These are calculated steps on ideal slabs, and no forecast of whether or where a film grows, even where the methods agree. A rule that we built on such steps called 22 of 50 published cases of selective deposition rightly (44%), where always saying “no selectivity” gets 25. What follows comes from the same states as the rates above. The precursor's uptake is how often an empty site gains it for at least a second. Where the bound molecule stays that long, every collision is assumed to count, less any that a calculated saddle before that state turns back. Otherwise it's the collisions times the chance of its likeliest reaction that leaves its central atom there. It has a range where a product can fall back or carry that atom off, or where the whole molecule, if it ignored its neighbours, would fill most sites but leaves within a second, as the further step that uses that state up takes a second or no time. Where r²SCAN+rVV10 has a by-product leave within that second, its calculated exit is the further step, and gives no range. By our own criterion the inhibitor stays where a lone molecule takes the layer's form within 100 s at 100 Pa, and then can't return to the gas within a second. A form that loses an H to a metal, or an acidic one to a bare metallic nitride's N or a metal's adsorbed O (whose hop to the metal is assumed), stays instead unless it's over 0.2 eV uphill in free energy, with that H adsorbed or gone as H₂ at 0.1 Pa, and always where we lack the H's energy. The layer is then taken to be complete, unless heat removes one of its molecules, or takes one over the top of a scission on a metal (other than a β hydrogen's), within a second, which may only thin it, and the precursor then has no rate. Nor has it where a form that wouldn't last crosses such a top, or loses one of two fragments other than H, sooner than it returns to the gas. Otherwise, where no form stays the surface is taken to be clean, though a few molecules may still break there, and where only another form does, whose layer wasn't calculated, the precursor has no rate. A layer is full by our own cut-off on what a further molecule gains, and a missing molecule's site is as it was before the inhibitor came. Further bonds, cross-links and reactions of a molecule's leftover ligands are left out, and only a few sorts of loss were searched. A form that has given off a by-product is assumed not to return, though on a hydroxylated oxide it might, by taking a neighbouring OH's proton.", "the_inhibitor's_fate": {"NiSi(010)": {"r²SCAN+rVV10": ["thins or decomposes", "thins or decomposes", "thins or decomposes"], "rev-vdW-DF2": ["thins or decomposes", "thins or decomposes", "thins or decomposes"], "optB88-vdW": ["thins or decomposes", "thins or decomposes", "thins or decomposes"]}, "SiO₂": {"r²SCAN+rVV10": ["reacts too slowly to stay", "reacts too slowly to stay", "reacts too slowly to stay"], "rev-vdW-DF2": ["reacts too slowly to stay", "reacts too slowly to stay", "reacts too slowly to stay"], "optB88-vdW": ["reacts too slowly to stay", "reacts too slowly to stay", "reacts too slowly to stay"], "HSE06-D3(BJ)": ["reacts too slowly to stay", "reacts too slowly to stay", "reacts too slowly to stay"], "ωB97M-V": ["reacts too slowly to stay", "reacts too slowly to stay", "reacts too slowly to stay"]}}, "log10_of_the_precursor's_uptake_on_NiSi(010)_over_that_on_SiO₂": {"without the inhibitor": {"r²SCAN+rVV10": [7.6, 8.0, "5.6 to 9.6"], "rev-vdW-DF2": [8.5, "5.2 to 9.6", "2.1 to 11.0"], "optB88-vdW": [4.4, "1.8 to 6.4", "-0.8 to 8.3"], "spread": [4.1, 6.2, 6.4]}}, "at_250_C": {"the inhibitor": "By r²SCAN+rVV10, on NiSi(010) the inhibitor thins or decomposes, and on SiO₂ it reacts too slowly to stay. On NiSi(010) heat breaks up a better-held molecule of the layer in very roughly 10^-9 s (C₄H₉S* → C₄H₉* + S*, +0.1 eV), though its fragments may rejoin. What that leaves can differ from the calculated gap.", "without the inhibitor": "By r²SCAN+rVV10, on NiSi(010) the precursor is taken up by reacting (Ru(tmm)(CO)₃ → Ru(tmm)(CO)₂* + CO*, with further changes of bonds), at about 10^4 s⁻¹. On NiSi(010) that uptake is an empty site's, but most sites hold the whole molecule, and so react at about 10^3 s⁻¹. On SiO₂ the precursor is taken up by reacting (O–H* + Ru(tmm)(CO)₃ → O–Ru(CO)₃(tmm·H)*), at about 10^-4 s⁻¹. Its calculated uptake is at least tenfold faster on NiSi(010) by all 3 methods."}}, "run_times": {"about": "Measured hours of all the calculations that this pair draws on, most of which other records share. A card is a GPU.", "programs": ["dft", "dft", "PET-MAD-S 1.6.0", "simple-dftd3 1.7"], "r²SCAN+rVV10": {"core_hours": 1255.89}, "rev-vdW-DF2": {"core_hours": 97.03}, "optB88-vdW": {"core_hours": 117.61}, "HSE06-D3(BJ)": {"core_hours": 1.42, "card_hours": 0.14}, "ωB97M-V": {"core_hours": 5.22, "card_hours": 0.27}, "searches, and other runs": {"core_hours": 559.4, "card_hours": 0.26}}}